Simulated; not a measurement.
{"formula": "Rh", "space_group": "Cmcm", "property": "electric field gradients and quadrupole couplings", "method": {"name": "r²SCAN", "program": "dft", "known_error": "In our tests on 74 crystals, 83 quadrupole couplings of various elements lay typically 10% from the measured ones, and within 25% four times in five, though small ones can be far off."}, "notes": ["The gradients are for atoms at rest. Vzz is the tensor's principal value of largest size. A site's number counts its element's sites in the structure's order."], "caution": "The crystal's structure or ground state is in some doubt; see the notes after the results.", "values": {"sites": {"Rh1": {"Vzz_1e21_V_per_m2": 2.64, "asymmetry": 0.54, "Vzz_axis": "along b (towards a neighbouring Rh)"}, "Rh2": {"Vzz_1e21_V_per_m2": 1.49, "asymmetry": 0.01, "Vzz_axis": "along a (towards a neighbouring Rh)"}, "Rh3": {"Vzz_1e21_V_per_m2": 1.8, "asymmetry": 0.36, "Vzz_axis": "at 40° to its shortest bond (to Rh)"}}}, "structure": {"cell": {"a": 2.683, "b": 9.9, "c": 8.372}, "sites": [["Rh", "4c", 0, 0.0244, 0.25], ["Rh", "4c", 0, 0.7567, 0.25], ["Rh", "8f", 0, 0.3713, 0.0189]], "relaxed_in": "r²SCAN", "starting_structure": "a calculated one from the Open Quantum Materials Database"}, "ground_state": {"method": "r²SCAN", "program": "dft", "energy_above_hull_meV_per_atom": 107, "magnetic_order": "none"}, "notes_on_the_results": {"notes": ["By Löwdin's projections, Rh1's d orbitals hold 8.19 electrons, and dxy + dx²−y² − (dxz + dyz)/2 − dz² is +0.08, with z along the axis of Vzz; Rh2's d orbitals hold 8.13 electrons, and dxy + dx²−y² − (dxz + dyz)/2 − dz² is −0.02, with z along the axis of Vzz; Rh3's d orbitals hold 8.16 electrons, and dxy + dx²−y² − (dxz + dyz)/2 − dz² is +0.07, with z along the axis of Vzz. These counts move charge from anions to cations, so they compare only between sites with like neighbours, and to about 0.03 electron. A positive imbalance makes Vzz more positive, but uneven p orbitals, which aren't counted, often outweigh it.", "The remaining notes are on the crystal's structure and ground state.", "Another structure of this formula, a measured one (COD 9008482) in space group Fm-3m, lies 107 meV per atom below the crystal."]}, "run_times": {"this_property": ["r²SCAN single point with electric field gradients, 2 runs (8 atoms): 14 s (1,800 k-points) and 24 s (3,600 k-points) on 16 vCPUs (AMD EPYC).", "r²SCAN single point (8 atoms, 750 k-points): 35 s on 4 vCPUs (AMD EPYC).", "Together these used 12 vCPU-minutes."]}}